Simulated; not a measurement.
{"series": "Core levels after adsorption of aniline on hydroxylated amorphous oxides", "what_changes": "the oxide", "about": "These values are gathered from the members' own records, and the series may have further members that aren't given here. A pair of members is compared in the methods that have both. The methods disagree on it if two put it in opposite orders, each by more than any stated margin, and it's otherwise too close to tell if one is within that margin. Signs are counted likewise. A percentage is null where the mean size is within the margin. Agreement between methods doesn't show that they're right.", "quantities": [{"quantity": "N 1s binding energy from the clean face's vacuum level, in eV", "methods_and_checks": ["Plane-wave PAW DFT in VASP 6.6.1, as the difference of total energies with and without a core hole, corrected on a surface for the hole's periodic images. Each functional takes the same structure, which r²SCAN+rVV10 in our DFT code relaxed, mostly from a learned potential's proposal. Each element's binding energies are tied to one measured line, so the functionals' agreement on their size shows little, and it's their changes between members that test them. The runs have a frozen core, and on our test molecules r²SCAN's 2p shifts of Al, Si, P and S were on average 6 to 7% larger than all-electron PySCF's, by up to 0.6 eV, and some metals' were off by as large a share or more. A small shift whose initial- and final-state parts nearly cancel can be off by a larger one. A member with unlike atoms of an element gives the sort that its note names. Unless the quantity names an element, that atom can be of another element from one member to the next, as the one that binds comes first. Outside metals each face has its own zero, its vacuum level, so a change of binding energy between faces includes that of their potentials, and spectra wouldn't show it as it stands. Members can differ in their site and coverage, and their own records have the known errors."], "members": [{"member": "amorphous Al₂O₃ with 7.2 OH per nm²", "note": "1s of N in aniline, bonded to 2 H and C, and to Al of the surface", "r²SCAN": 406.16, "HSE06": 406.22, "PBEsol": 406.1}, {"member": "amorphous SiO₂ with 4.1 OH per nm²", "note": "1s of N in aniline (which has no bond to the surface), bonded to 2 H and C; its sort is unchecked against measurements", "r²SCAN": 405.3, "HSE06": 405.3, "PBEsol": 405.28}, {"member": "amorphous InGaZnO₄ with 6.9 OH per nm²", "note": "1s of N in aniline, bonded to 2 H and C, and to Ga of the surface; its sort is unchecked against measurements", "r²SCAN": 405.05, "HSE06": 405.14, "PBEsol": 404.96}, {"member": "amorphous HfO₂ with 6.7 OH per nm²", "note": "1s of N in aniline, bonded to 2 H and C, and to Hf of the surface; its sort is unchecked against measurements", "r²SCAN": 404.33, "HSE06": 404.38, "PBEsol": 404.29}, {"member": "amorphous Ta₂O₅ with 4.7 OH per nm²", "note": "1s of N in aniline, bonded to 2 H and C, and to Ta of the surface; its sort is unchecked against measurements", "r²SCAN": 404.7, "HSE06": 404.77, "PBEsol": 404.67}], "agreement": {"margin": 0.1, "all methods": {"on_each_member's_sign": {"agree": 5, "disagree": 0}, "on_each_pair's_order": {"agree": 10, "disagree": 0}}, "HSE06 against r²SCAN": {"on_each_member's_sign": {"agree": 5, "disagree": 0}, "on_each_pair's_order": {"agree": 10, "disagree": 0}, "mean_difference": 0.054, "mean_absolute_difference_as_percent_of_the_mean_size": 0.0, "mean_absolute_difference_in_changes_between_members_as_percent_of_their_mean_size": 4.7}, "PBEsol against r²SCAN": {"on_each_member's_sign": {"agree": 5, "disagree": 0}, "on_each_pair's_order": {"agree": 10, "disagree": 0}, "mean_difference": -0.048, "mean_absolute_difference_as_percent_of_the_mean_size": 0.0, "mean_absolute_difference_in_changes_between_members_as_percent_of_their_mean_size": 4.0}}}, {"quantity": "shift from free aniline's N bonded to 2 H and C, in eV", "methods_and_checks": ["Plane-wave PAW DFT in VASP 6.6.1, as the difference of total energies with and without a core hole, corrected on a surface for the hole's periodic images. Each functional takes the same structure, which r²SCAN+rVV10 in our DFT code relaxed, mostly from a learned potential's proposal. Each element's binding energies are tied to one measured line, so the functionals' agreement on their size shows little, and it's their changes between members that test them. The runs have a frozen core, and on our test molecules r²SCAN's 2p shifts of Al, Si, P and S were on average 6 to 7% larger than all-electron PySCF's, by up to 0.6 eV, and some metals' were off by as large a share or more. A small shift whose initial- and final-state parts nearly cancel can be off by a larger one. A member with unlike atoms of an element gives the sort that its note names. Unless the quantity names an element, that atom can be of another element from one member to the next, as the one that binds comes first. Outside metals each face has its own zero, its vacuum level, so a change of binding energy between faces includes that of their potentials, and spectra wouldn't show it as it stands. Members can differ in their site and coverage, and their own records have the known errors."], "members": [{"member": "amorphous Al₂O₃ with 7.2 OH per nm²", "note": "1s of N in aniline, bonded to 2 H and C, and to Al of the surface; counted from free aniline's N bonded to 2 H and C", "r²SCAN": 0.88, "HSE06": 0.94, "PBEsol": 0.8}, {"member": "amorphous SiO₂ with 4.1 OH per nm²", "note": "1s of N in aniline (which has no bond to the surface), bonded to 2 H and C; counted from free aniline's N bonded to 2 H and C; its sort is unchecked against measurements", "r²SCAN": 0.02, "HSE06": 0.02, "PBEsol": -0.03}, {"member": "amorphous InGaZnO₄ with 6.9 OH per nm²", "note": "1s of N in aniline, bonded to 2 H and C, and to Ga of the surface; counted from free aniline's N bonded to 2 H and C; its sort is unchecked against measurements", "r²SCAN": -0.24, "HSE06": -0.14, "PBEsol": -0.35}, {"member": "amorphous HfO₂ with 6.7 OH per nm²", "note": "1s of N in aniline, bonded to 2 H and C, and to Hf of the surface; counted from free aniline's N bonded to 2 H and C; its sort is unchecked against measurements", "r²SCAN": -0.96, "HSE06": -0.89, "PBEsol": -1.02}, {"member": "amorphous Ta₂O₅ with 4.7 OH per nm²", "note": "1s of N in aniline, bonded to 2 H and C, and to Ta of the surface; counted from free aniline's N bonded to 2 H and C; its sort is unchecked against measurements", "r²SCAN": -0.59, "HSE06": -0.5, "PBEsol": -0.64}], "agreement": {"margin": 0.1, "all methods": {"on_each_member's_sign": {"agree": 4, "disagree": 0, "too_close_to_tell": 1}, "on_each_pair's_order": {"agree": 10, "disagree": 0}}, "HSE06 against r²SCAN": {"on_each_member's_sign": {"agree": 4, "disagree": 0, "too_close_to_tell": 1}, "on_each_pair's_order": {"agree": 10, "disagree": 0}, "mean_difference": 0.064, "mean_absolute_difference_as_percent_of_the_mean_size": 11.9, "mean_absolute_difference_in_changes_between_members_as_percent_of_their_mean_size": 5.4}, "PBEsol against r²SCAN": {"on_each_member's_sign": {"agree": 4, "disagree": 0, "too_close_to_tell": 1}, "on_each_pair's_order": {"agree": 10, "disagree": 0}, "mean_difference": -0.07, "mean_absolute_difference_as_percent_of_the_mean_size": 13.0, "mean_absolute_difference_in_changes_between_members_as_percent_of_their_mean_size": 3.5}}}, {"quantity": "C 1s binding energy from the clean face's vacuum level, in eV", "methods_and_checks": ["Plane-wave PAW DFT in VASP 6.6.1, as the difference of total energies with and without a core hole, corrected on a surface for the hole's periodic images. Each functional takes the same structure, which r²SCAN+rVV10 in our DFT code relaxed, mostly from a learned potential's proposal. Each element's binding energies are tied to one measured line, so the functionals' agreement on their size shows little, and it's their changes between members that test them. The runs have a frozen core, and on our test molecules r²SCAN's 2p shifts of Al, Si, P and S were on average 6 to 7% larger than all-electron PySCF's, by up to 0.6 eV, and some metals' were off by as large a share or more. A small shift whose initial- and final-state parts nearly cancel can be off by a larger one. A member with unlike atoms of an element gives the sort that its note names. Unless the quantity names an element, that atom can be of another element from one member to the next, as the one that binds comes first. Outside metals each face has its own zero, its vacuum level, so a change of binding energy between faces includes that of their potentials, and spectra wouldn't show it as it stands. Members can differ in their site and coverage, and their own records have the known errors."], "members": [{"member": "amorphous Al₂O₃ with 7.2 OH per nm²", "note": "1s of C in aniline, bonded to 2 C and N", "r²SCAN": 291.52, "HSE06": 291.6, "PBEsol": 291.52}, {"member": "amorphous SiO₂ with 4.1 OH per nm²", "note": "1s of C in aniline (which has no bond to the surface), bonded to 2 C and N; its sort is unchecked against measurements", "r²SCAN": 291.22, "HSE06": 291.27, "PBEsol": 291.24}, {"member": "amorphous InGaZnO₄ with 6.9 OH per nm²", "note": "1s of C in aniline, bonded to 2 C and N; its sort is unchecked against measurements", "r²SCAN": 291.06, "HSE06": 291.18, "PBEsol": 291.02}, {"member": "amorphous HfO₂ with 6.7 OH per nm²", "note": "1s of C in aniline, bonded to 2 C and N; its sort is unchecked against measurements", "r²SCAN": 290.55, "HSE06": 290.64, "PBEsol": 290.54}, {"member": "amorphous Ta₂O₅ with 4.7 OH per nm²", "note": "1s of C in aniline, bonded to 2 C and N; its sort is unchecked against measurements", "r²SCAN": 290.49, "HSE06": 290.58, "PBEsol": 290.51}], "agreement": {"margin": 0.1, "all methods": {"on_each_member's_sign": {"agree": 5, "disagree": 0}, "on_each_pair's_order": {"agree": 8, "disagree": 0, "too_close_to_tell": 2}}, "HSE06 against r²SCAN": {"on_each_member's_sign": {"agree": 5, "disagree": 0}, "on_each_pair's_order": {"agree": 8, "disagree": 0, "too_close_to_tell": 2}, "mean_difference": 0.086, "mean_absolute_difference_as_percent_of_the_mean_size": 0.0, "mean_absolute_difference_in_changes_between_members_as_percent_of_their_mean_size": 5.5}, "PBEsol against r²SCAN": {"on_each_member's_sign": {"agree": 5, "disagree": 0}, "on_each_pair's_order": {"agree": 9, "disagree": 0, "too_close_to_tell": 1}, "mean_difference": -0.002, "mean_absolute_difference_as_percent_of_the_mean_size": 0.0, "mean_absolute_difference_in_changes_between_members_as_percent_of_their_mean_size": 5.5}}}, {"quantity": "shift from free aniline's C bonded to N and 2 C, in eV", "methods_and_checks": ["Plane-wave PAW DFT in VASP 6.6.1, as the difference of total energies with and without a core hole, corrected on a surface for the hole's periodic images. Each functional takes the same structure, which r²SCAN+rVV10 in our DFT code relaxed, mostly from a learned potential's proposal. Each element's binding energies are tied to one measured line, so the functionals' agreement on their size shows little, and it's their changes between members that test them. The runs have a frozen core, and on our test molecules r²SCAN's 2p shifts of Al, Si, P and S were on average 6 to 7% larger than all-electron PySCF's, by up to 0.6 eV, and some metals' were off by as large a share or more. A small shift whose initial- and final-state parts nearly cancel can be off by a larger one. A member with unlike atoms of an element gives the sort that its note names. Unless the quantity names an element, that atom can be of another element from one member to the next, as the one that binds comes first. Outside metals each face has its own zero, its vacuum level, so a change of binding energy between faces includes that of their potentials, and spectra wouldn't show it as it stands. Members can differ in their site and coverage, and their own records have the known errors."], "members": [{"member": "amorphous Al₂O₃ with 7.2 OH per nm²", "note": "1s of C in aniline, bonded to 2 C and N; counted from free aniline's C bonded to N and 2 C", "r²SCAN": 0.19, "HSE06": 0.2, "PBEsol": 0.12}, {"member": "amorphous SiO₂ with 4.1 OH per nm²", "note": "1s of C in aniline (which has no bond to the surface), bonded to 2 C and N; counted from free aniline's C bonded to N and 2 C; its sort is unchecked against measurements", "r²SCAN": -0.11, "HSE06": -0.14, "PBEsol": -0.16}, {"member": "amorphous InGaZnO₄ with 6.9 OH per nm²", "note": "1s of C in aniline, bonded to 2 C and N; counted from free aniline's C bonded to N and 2 C; its sort is unchecked against measurements", "r²SCAN": -0.28, "HSE06": -0.23, "PBEsol": -0.38}, {"member": "amorphous HfO₂ with 6.7 OH per nm²", "note": "1s of C in aniline, bonded to 2 C and N; counted from free aniline's C bonded to N and 2 C; its sort is unchecked against measurements", "r²SCAN": -0.79, "HSE06": -0.76, "PBEsol": -0.86}, {"member": "amorphous Ta₂O₅ with 4.7 OH per nm²", "note": "1s of C in aniline, bonded to 2 C and N; counted from free aniline's C bonded to N and 2 C; its sort is unchecked against measurements", "r²SCAN": -0.84, "HSE06": -0.83, "PBEsol": -0.89}], "agreement": {"margin": 0.1, "all methods": {"on_each_member's_sign": {"agree": 5, "disagree": 0}, "on_each_pair's_order": {"agree": 8, "disagree": 0, "too_close_to_tell": 2}}, "HSE06 against r²SCAN": {"on_each_member's_sign": {"agree": 5, "disagree": 0}, "on_each_pair's_order": {"agree": 8, "disagree": 0, "too_close_to_tell": 2}, "mean_difference": 0.014, "mean_absolute_difference_as_percent_of_the_mean_size": 5.9, "mean_absolute_difference_in_changes_between_members_as_percent_of_their_mean_size": 6.6}, "PBEsol against r²SCAN": {"on_each_member's_sign": {"agree": 5, "disagree": 0}, "on_each_pair's_order": {"agree": 9, "disagree": 0, "too_close_to_tell": 1}, "mean_difference": -0.068, "mean_absolute_difference_as_percent_of_the_mean_size": 15.4, "mean_absolute_difference_in_changes_between_members_as_percent_of_their_mean_size": 4.4}}}, {"quantity": "shift from free aniline's C bonded to H and 2 C, in eV", "methods_and_checks": ["Plane-wave PAW DFT in VASP 6.6.1, as the difference of total energies with and without a core hole, corrected on a surface for the hole's periodic images. Each functional takes the same structure, which r²SCAN+rVV10 in our DFT code relaxed, mostly from a learned potential's proposal. Each element's binding energies are tied to one measured line, so the functionals' agreement on their size shows little, and it's their changes between members that test them. The runs have a frozen core, and on our test molecules r²SCAN's 2p shifts of Al, Si, P and S were on average 6 to 7% larger than all-electron PySCF's, by up to 0.6 eV, and some metals' were off by as large a share or more. A small shift whose initial- and final-state parts nearly cancel can be off by a larger one. A member with unlike atoms of an element gives the sort that its note names. Unless the quantity names an element, that atom can be of another element from one member to the next, as the one that binds comes first. Outside metals each face has its own zero, its vacuum level, so a change of binding energy between faces includes that of their potentials, and spectra wouldn't show it as it stands. Members can differ in their site and coverage, and their own records have the known errors."], "members": [{"member": "amorphous Al₂O₃ with 7.2 OH per nm²", "note": "1s of C in aniline, bonded to H and 2 C; counted from free aniline's C bonded to H and 2 C (the one at 289.86 eV in r²SCAN, 1.39 and 1.40 Å from its heavy neighbours). Of its like atoms that share a line, only the one with the hole gives the shift. They differ in the gas, so a step to another member can include a change of atom.", "r²SCAN": 0.33, "HSE06": 0.35, "PBEsol": 0.25}, {"member": "amorphous SiO₂ with 4.1 OH per nm²", "note": "1s of C in aniline (which has no bond to the surface), bonded to H and 2 C; counted from free aniline's C bonded to H and 2 C (the one at 290.07 eV in r²SCAN, 1.39 and 1.39 Å from its heavy neighbours); its sort is unchecked against measurements. Of its like atoms that share a line, only the one with the hole gives the shift. They differ in the gas, so a step to another member can include a change of atom.", "r²SCAN": -0.1, "HSE06": -0.11, "PBEsol": -0.15}, {"member": "amorphous InGaZnO₄ with 6.9 OH per nm²", "note": "1s of C in aniline, bonded to H and 2 C; counted from free aniline's C bonded to H and 2 C (the one at 289.69 eV in r²SCAN, 1.39 and 1.39 Å from its heavy neighbours); its sort is unchecked against measurements. Of its like atoms that share a line, only the one with the hole gives the shift. They differ in the gas, so a step to another member can include a change of atom.", "r²SCAN": 0.14, "HSE06": 0.2, "PBEsol": 0.02}, {"member": "amorphous HfO₂ with 6.7 OH per nm²", "note": "1s of C in aniline, bonded to H and 2 C; counted from free aniline's C bonded to H and 2 C (the one at 289.86 eV in r²SCAN, 1.39 and 1.40 Å from its heavy neighbours); its sort is unchecked against measurements. Of its like atoms that share a line, only the one with the hole gives the shift. They differ in the gas, so a step to another member can include a change of atom.", "r²SCAN": -0.4, "HSE06": -0.37, "PBEsol": -0.5}, {"member": "amorphous Ta₂O₅ with 4.7 OH per nm²", "note": "1s of C in aniline, bonded to H and 2 C; counted from free aniline's C bonded to H and 2 C (the one at 289.86 eV in r²SCAN, 1.39 and 1.40 Å from its heavy neighbours); its sort is unchecked against measurements. Of its like atoms that share a line, only the one with the hole gives the shift. They differ in the gas, so a step to another member can include a change of atom.", "r²SCAN": -0.62, "HSE06": -0.59, "PBEsol": -0.69}], "agreement": {"margin": 0.1, "all methods": {"on_each_member's_sign": {"agree": 3, "disagree": 0, "too_close_to_tell": 2}, "on_each_pair's_order": {"agree": 10, "disagree": 0}}, "HSE06 against r²SCAN": {"on_each_member's_sign": {"agree": 4, "disagree": 0, "too_close_to_tell": 1}, "on_each_pair's_order": {"agree": 10, "disagree": 0}, "mean_difference": 0.026, "mean_absolute_difference_as_percent_of_the_mean_size": 9.4, "mean_absolute_difference_in_changes_between_members_as_percent_of_their_mean_size": 6.1}, "PBEsol against r²SCAN": {"on_each_member's_sign": {"agree": 3, "disagree": 0, "too_close_to_tell": 2}, "on_each_pair's_order": {"agree": 10, "disagree": 0}, "mean_difference": -0.084, "mean_absolute_difference_as_percent_of_the_mean_size": 26.4, "mean_absolute_difference_in_changes_between_members_as_percent_of_their_mean_size": 7.0}}}, {"quantity": "shift from the substrate's own line, of a surface atom that the species has changed, in eV", "methods_and_checks": ["Plane-wave PAW DFT in VASP 6.6.1, as the difference of total energies with and without a core hole, corrected on a surface for the hole's periodic images. Each functional takes the same structure, which r²SCAN+rVV10 in our DFT code relaxed, mostly from a learned potential's proposal. Each element's binding energies are tied to one measured line, so the functionals' agreement on their size shows little, and it's their changes between members that test them. The runs have a frozen core, and on our test molecules r²SCAN's 2p shifts of Al, Si, P and S were on average 6 to 7% larger than all-electron PySCF's, by up to 0.6 eV, and some metals' were off by as large a share or more. A small shift whose initial- and final-state parts nearly cancel can be off by a larger one. A member with unlike atoms of an element gives the sort that its note names. Unless the quantity names an element, that atom can be of another element from one member to the next, as the one that binds comes first. Outside metals each face has its own zero, its vacuum level, so a change of binding energy between faces includes that of their potentials, and spectra wouldn't show it as it stands. Members can differ in their site and coverage, and their own records have the known errors."], "members": [{"member": "amorphous Al₂O₃ with 7.2 OH per nm²", "note": "2p3/2 of surface Al bonded to 5 O, and to N of the species", "r²SCAN": 0.56, "HSE06": 0.57, "PBEsol": 0.53}, {"member": "amorphous InGaZnO₄ with 6.9 OH per nm²", "note": "2p3/2 of surface Ga bonded to 4 O, and to N of the species; its sort is unchecked against measurements", "r²SCAN": 0.47, "HSE06": 0.51, "PBEsol": 0.46}, {"member": "amorphous HfO₂ with 6.7 OH per nm²", "note": "4f7/2 of surface Hf bonded to 6 O, and to N of the species; its sort is unchecked against measurements", "r²SCAN": 0.31, "HSE06": 0.33, "PBEsol": 0.28}, {"member": "amorphous Ta₂O₅ with 4.7 OH per nm²", "note": "4f7/2 of surface Ta bonded to 5 O, and to N of the species; its sort is unchecked against measurements", "r²SCAN": -0.29, "HSE06": -0.33, "PBEsol": -0.28}], "agreement": {"margin": 0.1, "all methods": {"on_each_member's_sign": {"agree": 4, "disagree": 0}, "on_each_pair's_order": {"agree": 5, "disagree": 0, "too_close_to_tell": 1}}, "HSE06 against r²SCAN": {"on_each_member's_sign": {"agree": 4, "disagree": 0}, "on_each_pair's_order": {"agree": 5, "disagree": 0, "too_close_to_tell": 1}, "mean_difference": 0.0075, "mean_absolute_difference_as_percent_of_the_mean_size": 6.7, "mean_absolute_difference_in_changes_between_members_as_percent_of_their_mean_size": 9.2}, "PBEsol against r²SCAN": {"on_each_member's_sign": {"agree": 4, "disagree": 0}, "on_each_pair's_order": {"agree": 5, "disagree": 0, "too_close_to_tell": 1}, "mean_difference": -0.015, "mean_absolute_difference_as_percent_of_the_mean_size": 4.9, "mean_absolute_difference_in_changes_between_members_as_percent_of_their_mean_size": 5.2}}}]}